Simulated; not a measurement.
{"subject": "InAlP₂ with Ge on 3.12% of the In sites (3.4×10²⁰ cm⁻³)", "series": ["Dopants on 3.12% of the In sites of InAlP₂ (3.4×10²⁰ cm⁻³)", "Ge on In in InAlP₂"], "host": {"name": "InAlP₂", "space_group": "P-4m2", "conventional_vectors_ang": {"a": [0.0, -4.016, 0.0], "b": [4.016, 0.0, 0.0], "c": [0.0, 0.0, 5.694]}, "about": "Its lattice was relaxed beforehand in our DFT code, with r²SCAN. It's an ordered model of an alloy whose real crystals are usually disordered.", "conduction_edge_at": "M", "valence_edge_at": "Γ"}, "cell": {"about": "One neutral dopant in a periodic cell with the undoped lattice, so the dopants form an ordered array, all of them substitutional, with no pairs, clusters or compensating defects. It doesn't show whether so much can be dissolved, or how much of it would be active in a real sample. In particular, one neutral dopant can't form a negative DX centre by taking another's electron.", "formula": "In31Al32P64Ge", "nearest_dopants_apart_ang": 16.1, "vectors_ang": [[16.066, 0.0, 0.0], [0.0, 16.066, 0.0], [8.033, 8.033, 11.388]]}, "structure": {"method": "r²SCAN in VASP 6.6.1 (our patched build), on a k-mesh of 3×3×3, through Γ, with our own optimiser. PBEsol first relaxed 6 starts with no symmetry in a cell of 64 atoms: the dopant on its site, with its neighbours moved out or in, with a bond broken in either of two ways, and shaken. r²SCAN then relaxed the lowest few there, each with the symmetry that it nearly had, and the best once more with no symmetry and a bond stretched. The lowest, and up to three others that might be lower at this concentration, were then relaxed in this cell. A form with less symmetry is taken only if it's lower by about 0.03 eV. In r²SCAN, a dopant whose valence differs from the replaced atom's began with a moment, and unless one is given lost it, or was lower without it. A hybrid's own relaxation, which wasn't run, might trap a carrier that this leaves free.", "site": "In site, beside 4 P", "point_group": "-42m", "keeps_the_site's_symmetry": true, "dopant's_move_ang": 0.0, "bonds_ang": ["P 2.456", "P 2.456", "P 2.456", "P 2.456"], "moment_bohr_magnetons": 0.72, "the_replaced_atom's_bonds_ang": ["P 2.538", "P 2.538", "P 2.538", "P 2.538"], "atoms_near_the_dopant_ang": ["Ge 0.000 0.000 0.000", "P 0.000 1.936 1.511", "P -1.936 0.000 -1.511", "P 0.000 -1.936 1.511", "P 1.936 0.000 -1.511", "In 0.000 3.991 -0.003", "In 0.000 -3.991 -0.003", "In 3.991 0.000 0.003", "In -3.991 0.000 0.003", "Al 2.003 1.994 2.838", "Al -1.994 -2.003 -2.838", "Al -1.994 2.003 -2.838", "Al 2.003 -1.994 2.838", "Al 1.994 -2.003 -2.838", "Al 1.994 2.003 -2.838", "Al -2.003 1.994 2.838", "Al -2.003 -1.994 2.838"]}, "lattice_strain": {"method": "r²SCAN in VASP 6.6.1 (our patched build): the doped cell's stress, less the undoped cell's and corrected for the plane waves' cutoff and the forces left on its atoms, over the host's stiffness. This is the strain that would free the cell, to first order, averaged over the dopant's orientations. It includes the free carriers' own effect. The bands below are at the undoped lattice, and the gap's further change is the undoped host's under this strain, in r²SCAN.", "known_error": "Against measured lattices, for 17 dopants in Si, Ge, diamond, GaAs, GaSb and two oxides, the median error in the strain over the dopants' density was 0.25 Å³, or 9%, with every sign right, which passed our check. In those oxides, Nb's in SrTiO₃ was 1% too large, and Sn's in In₂O₃ 37% too small. It has no layered host.", "mean_linear_strain_percent": -0.069, "by_axis_percent": {"across c": -0.097, "along c": -0.011}, "linear_strain_over_the_dopants'_density_ang3": -2.01, "gap's_further_change_eV": -0.007}, "bands": {"method": "Each method is a self-consistent run in VASP 6.6.1 (our patched build) on the structure above, with a Gaussian smearing of 0.08 eV and no spin–orbit coupling. Our own script unfolds its orbitals by projecting them on the host's Bloch states. A doped cell's band edge is where most of the weight of the host's edge state has gone, so the dopant's own states may lie in the gap beyond it. Where the dopant splits degenerate states, an edge or valley is the mean of those that fold onto one k-point of the cell. Changes are from the same cell with no dopant, and an edge's own shift is against the mean potential at the cores of the host's atoms beyond the dopant's neighbours. A share on an atom is that of the weight within all the atoms' spheres. Carriers count as free where over half of their orbital (or 35%, if that gives a whole number of them) lies on the host's few states nearest the edge, or nearly all on its nearest dozen, and the edge itself holds some. Two filled orbitals that share one such state evenly count as one. The plane waves reach 430 eV, with the PAW files Al_GW, Ge_d_GW, In_d_GW and P_GW. Levels are from the doped cell's valence edge, and their ranges are over the k-points that were run. The dopant's own are the states with over a quarter of their weight on it, within the energies that were looked at. For these levels, an edge that isn't well defined is taken as the undoped cell's, aligned by the potential at the cores, or, in a cell with no free carriers or partly filled band, as its lowest empty level, if that is higher.", "known_error": "Which of a dopant's carriers are bound, and its own levels, weren't checked against measurements, and one dopant in a cell can't be a mixture of charge states. Mo on 6.25% of In₂O₃'s In sites has no free electrons here in HSE06, though measured Mo-doped films have 2 to 5×10²⁰ cm⁻³. In our tests on F in ZnO and Al in Si, a cutoff of 620 eV with finer grids moved the meta-GGAs' change of gap, Fermi level and mass by at most 1%. For Al in 54 atoms of Si, a finer k-mesh moved HSE06's by 3%, 1% and under 1%. The array's shape matters. For 147 dopants in two shapes of cell, scaled to one concentration, r²SCAN's change of gap differed by a median of 0.012 eV (28% of it), and for one in ten by over 0.04 eV, or more than its own size. ", "r²SCAN, a meta-GGA": {"k_mesh": "3×3×3, through Γ", "spin": "It was started with a moment, and the array's moments are all parallel. An edge's level is the two spins' mean.", "outcome": "It gives no free carriers to the host's bands. The Fermi level lies in a partly filled band of the dopant's own making.", "moment_bohr_magnetons": {"cell": 0.7, "in_the_dopant's_sphere": 0.11, "in_its_neighbours'": 0.2}, "undoped_gap_eV": 1.92, "gap_change_eV": -0.019, "conduction_edge": {"shift_eV": -0.031, "weight_kept_percent": 97, "on_the_dopant_percent": 3.4, "minority_spin_over_majority_eV": 0.012}, "valence_edge": {"shift_eV": -0.012, "weight_kept_percent": 99, "on_the_dopant_percent": 0.1, "minority_spin_over_majority_eV": 0.005}, "next_valleys": [{"band": "conduction", "at": "0.21 of the way from Γ to Z", "from_the_edge_when_undoped_eV": 0.134, "change_eV": 0.042}, {"band": "conduction", "at": "R", "from_the_edge_when_undoped_eV": 0.267, "change_eV": 0.072}], "conduction_band_at_the_level_that_one_electron_for_each_dopant_would_reach": {"slope_over_the_undoped_band's": 0.98, "at_each_pair_of_k_points": [0.91, 0.99, 0.99, 1.0], "with_only_the_seven_nearest_put_down_to_the_array": 0.97, "with_the_array's_own_slowing": 0.93, "weight_kept_percent": 86, "on_the_dopant_percent": 4.7, "mostly_in_its_shell": "p", "on_the_replaced_atom_when_undoped_percent": 1.4}, "impurity_bands_in_the_gap": [{"spin": "majority", "mean_eV": 1.6, "range_eV": [1.33, 1.71], "filled_percent": 85, "on_the_dopant_percent": 27, "on_its_neighbours_percent": 41, "can_hold_electrons": 1}, {"spin": "minority", "mean_eV": 1.82, "range_eV": [1.53, 1.93], "filled_percent": 15, "on_the_dopant_percent": 25, "on_its_neighbours_percent": 36, "can_hold_electrons": 1}], "dopant's_own_levels": [{"shell": "s", "lies": "in the gap", "spin": "majority", "mean_eV": 1.61, "range_eV": [1.33, 1.71], "filled_percent": 85, "on_the_dopant_percent": 27}], "energies_looked_at_eV": [-1.2, 3.7]}, "TASK, a meta-GGA made for band gaps": {"k_mesh": "3×3×3, through Γ", "spin": "It was started with a moment, and the array's moments are all parallel. An edge's level is the two spins' mean.", "outcome": "It gives no free carriers.", "moment_bohr_magnetons": {"cell": 0.93, "in_the_dopant's_sphere": 0.19, "in_its_neighbours'": 0.27}, "undoped_gap_eV": 2.321, "conduction_edge": {"note": "It isn't well defined, since the dopant spreads its weight over levels that lie well apart.", "split_in_the_minority_spin_between": [{"shift_eV": -0.351, "weight_percent": 29}, {"shift_eV": 0.093, "weight_percent": 68}]}, "valence_edge": {"shift_eV": -0.012, "weight_kept_percent": 99, "on_the_dopant_percent": 0.1, "minority_spin_over_majority_eV": 0.007}, "gap_between_the_cell's_filled_and_empty_bands_at_the_k_points_run_eV": 0.004, "next_valleys": [{"band": "conduction", "at": "0.21 of the way from Γ to Z", "from_the_edge_when_undoped_eV": 0.366, "change_eV": null}, {"band": "conduction", "at": "R", "from_the_edge_when_undoped_eV": 0.37, "change_eV": null}], "conduction_band_at_the_level_that_one_electron_for_each_dopant_would_reach": {"slope_over_the_undoped_band's": 0.88, "at_each_pair_of_k_points": [0.96, 0.86, 0.84, 0.89], "with_only_the_seven_nearest_put_down_to_the_array": 0.88, "with_the_array's_own_slowing": 0.82, "weight_kept_percent": 100, "on_the_dopant_percent": 4.2, "mostly_in_its_shell": "p", "on_the_replaced_atom_when_undoped_percent": 1.5}, "impurity_bands_in_the_gap": [{"spin": "majority", "mean_eV": 1.88, "range_eV": [1.64, 1.98], "filled_percent": 97, "on_the_dopant_percent": 29, "on_its_neighbours_percent": 45, "can_hold_electrons": 1}, {"spin": "minority", "mean_eV": 2.25, "range_eV": [1.98, 2.36], "filled_percent": 3, "on_the_dopant_percent": 27, "on_its_neighbours_percent": 40, "can_hold_electrons": 1}], "dopant's_own_levels": [{"shell": "s", "lies": "in the gap", "spin": "majority", "mean_eV": 1.88, "range_eV": [1.64, 1.98], "filled_percent": 97, "on_the_dopant_percent": 29}, {"shell": "s", "lies": "in the gap", "spin": "minority", "mean_eV": 2.26, "range_eV": [2.17, 2.36], "filled_percent": 0, "on_the_dopant_percent": 28}], "energies_looked_at_eV": [-1.2, 4.3], "notes": ["This method puts another state lowest at the conduction edge's k-point than the others do, so its edge and its change of gap are that state's."]}, "LAK, a meta-GGA made for gaps and bonding": {"k_mesh": "3×3×3, through Γ", "spin": "It was started with a moment, and the array's moments are all parallel. An edge's level is the two spins' mean.", "outcome": "It gives no free carriers.", "moment_bohr_magnetons": {"cell": 0.96, "in_the_dopant's_sphere": 0.19, "in_its_neighbours'": 0.28}, "undoped_gap_eV": 2.325, "gap_change_eV": -0.021, "conduction_edge": {"shift_eV": -0.033, "weight_kept_percent": 96, "on_the_dopant_percent": 3.8, "minority_spin_over_majority_eV": 0.021}, "valence_edge": {"shift_eV": -0.012, "weight_kept_percent": 99, "on_the_dopant_percent": 0.1, "minority_spin_over_majority_eV": 0.006}, "gap_between_the_cell's_filled_and_empty_bands_at_the_k_points_run_eV": 0.063, "next_valleys": [{"band": "conduction", "at": "0.21 of the way from Γ to Z", "from_the_edge_when_undoped_eV": 0.137, "change_eV": 0.036}, {"band": "conduction", "at": "R", "from_the_edge_when_undoped_eV": 0.323, "change_eV": 0.07}], "conduction_band_at_the_level_that_one_electron_for_each_dopant_would_reach": {"slope_over_the_undoped_band's": 0.99, "at_each_pair_of_k_points": [0.95, 0.99, 1.0, 1.0], "with_only_the_seven_nearest_put_down_to_the_array": 0.98, "with_the_array's_own_slowing": 0.94, "weight_kept_percent": 86, "on_the_dopant_percent": 5.0, "mostly_in_its_shell": "p", "on_the_replaced_atom_when_undoped_percent": 1.3}, "impurity_bands_in_the_gap": [{"spin": "majority", "mean_eV": 1.82, "range_eV": [1.58, 1.92], "filled_percent": 98, "on_the_dopant_percent": 28, "on_its_neighbours_percent": 44, "can_hold_electrons": 1}, {"spin": "minority", "mean_eV": 2.23, "range_eV": [1.98, 2.34], "filled_percent": 2, "on_the_dopant_percent": 26, "on_its_neighbours_percent": 37, "can_hold_electrons": 1}], "dopant's_own_levels": [{"shell": "s", "lies": "in the gap", "spin": "majority", "mean_eV": 1.83, "range_eV": [1.58, 1.92], "filled_percent": 98, "on_the_dopant_percent": 28}], "energies_looked_at_eV": [-1.2, 4.0], "notes": ["The cell's own gap is narrower than that between these edges, since other states lie between them."]}, "no_result": {"HSE06": "It wasn't run in this cell."}, "agreement": "The methods agree on the number of free carriers. At the undoped lattice the gap narrows in r²SCAN and LAK."}, "run_times": ["PBEsol relaxation of a doped cell in VASP, 6 runs (64 atoms): 240 to 626 s each on 8 vCPUs (AMD EPYC, Intel Xeon).", "r²SCAN relaxation of a doped cell in VASP, 3 runs (64 to 128 atoms): 1,907 to 7,481 s each on 32 vCPUs (AMD EPYC, Intel Xeon).", "r²SCAN bands of the doped cell in VASP (128 atoms): 8,363 s on 32 vCPUs (Intel Xeon).", "r²SCAN bands of the undoped cell in VASP (128 atoms): 4,109 s on 32 vCPUs (Intel Xeon).", "TASK bands of the doped cell in VASP (128 atoms): 12,384 s on 32 vCPUs (AMD EPYC).", "TASK bands of the undoped cell in VASP (128 atoms): 4,849 s on 32 vCPUs (Intel Xeon).", "LAK bands of the doped cell in VASP (128 atoms): 5,448 s on 32 vCPUs (AMD EPYC).", "LAK bands of the undoped cell in VASP (128 atoms): 4,022 s on 32 vCPUs (Intel Xeon).", "r²SCAN stress of the doped cell in VASP (128 atoms): 14,163 s on 32 vCPUs (AMD EPYC).", "r²SCAN stress of the undoped cell in VASP (128 atoms): 3,994 s on 32 vCPUs (AMD EPYC)."]}